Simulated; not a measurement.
{"formula": "K3AgCr2O8", "space_group": "P-3m1", "property": "phonon spectrum", "method": {"name": "harmonic phonons by finite displacements in r²SCAN", "program": "Our DFT code for the forces and phonopy 4.13 for the interpolation, with our own scripts for the force constants and sums", "known_error": "In our tests of r²SCAN, 11 of 136 crystals with a measured structure had an imaginary mode, and in 7 crystals whose lowest mode was at 20i to 73i cm⁻¹, VASP's lay within 9 cm⁻¹ of it."}, "notes": ["The force constants are from frozen waves at 4 distinct wavevectors, on a superlattice that is at least 11 Å across.", "The LO–TO splitting is from Born charges and ε∞ found by perturbation theory in our DFT code with r²SCAN.", "The optical frequencies at Γ are without the shift of the longitudinal modes.", "The zone's boundary is listed only where a wave doubles the cell.", "The dispersion's lines are in the reciprocal axes of the conventional cell, and run from Γ up to the wave that doubles the primitive cell. A point with * is interpolated, which is least sure for the lowest branches, and can make a real mode imaginary. At ζ = 0 the longitudinal modes have their shift for that direction.", "A negative frequency is an imaginary one.", "The remaining notes are on the crystal's structure and ground state.", "The gap in r²SCAN is typically 20 to 30% too narrow, by our tests."], "caution": "Some of these results are doubtful; see the notes after them.", "structure": {"cell": {"a": 5.814, "c": 7.528}, "sites": [["K", "1a", 0, 0, 0], ["K", "2d", "1/3", "2/3", 0.341], ["Ag", "1b", 0, 0, 0.5], ["Cr", "2d", "1/3", "2/3", 0.7815], ["O", "2d", "1/3", "2/3", 0.9966], ["O", "6i", 0.1797, 0.8203, 0.7038]], "relaxed_in": "r²SCAN", "starting_structure": "a calculated one, made by putting other elements into a structure from the Materials Project or the Crystallography Open Database and relaxing it with the learned potential PET-OMat"}, "values": {"has_imaginary_modes": true, "most_imaginary_frequency_cm-1": -39, "most_imaginary_at": "A", "highest_frequency_cm-1": 1025, "optical_frequencies_at_gamma_cm-1": [13, 13, 52, 52, 70, 83, 93, 93, 105, 105, 114, 114, 118, 118, 121, 121, 126, 126, 138, 172, 177, 347, 347, 349, 349, 394, 394, 396, 396, 407, 407, 866, 866, 885, 887, 887, 888, 969, 982], "highest_longitudinal_frequency_at_gamma_cm-1": 1025, "frequencies_at_zone_boundary_cm-1": {"A": [-39, -39, 41, 41, 53, 53, 72, 79, 80, 80, 82, 101, 101, 108, 118, 118, 125, 125, 131, 131, 144, 152, 174, 185, 346, 346, 348, 348, 387, 387, 404, 404, 404, 405, 865, 865, 887, 888, 889, 889, 984, 1025], "L": [-11, 53, 56, 71, 72, 72, 76, 94, 98, 107, 107, 107, 110, 110, 112, 112, 129, 134, 137, 139, 145, 147, 160, 163, 343, 347, 351, 359, 387, 389, 394, 397, 401, 406, 866, 873, 880, 887, 909, 930, 975, 980], "M": [30, 35, 46, 64, 65, 67, 67, 87, 88, 100, 107, 108, 111, 114, 120, 121, 121, 128, 128, 130, 145, 155, 169, 175, 339, 348, 350, 357, 378, 398, 399, 399, 404, 410, 866, 872, 880, 887, 904, 948, 966, 971]}, "dispersion_cm-1": {"(ζ, 0, 0)": {"ζ = 0": [0, 0, 0, 13, 19, 52, 52, 70, 83, 93, 93, 105, 110, 114, 114, 118, 121, 121, 126, 126, 138, 161, 172, 177, 347, 347, 349, 349, 394, 394, 396, 396, 407, 407, 866, 866, 885, 887, 888, 947, 969, 982], "ζ = 1/4*": [23, 28, 30, 49, 59, 60, 78, 79, 86, 88, 98, 103, 103, 113, 115, 116, 121, 124, 132, 136, 140, 152, 173, 175, 342, 347, 351, 354, 385, 395, 399, 401, 405, 407, 866, 868, 884, 887, 895, 948, 967, 977], "ζ = 1/2": [30, 35, 46, 64, 65, 67, 67, 87, 88, 100, 107, 108, 111, 114, 120, 121, 121, 128, 128, 130, 145, 155, 169, 175, 339, 348, 350, 357, 378, 398, 399, 399, 404, 410, 866, 872, 880, 887, 904, 948, 966, 971]}, "(ζ, ζ, 0)": {"ζ = 0": [0, 0, 0, 13, 19, 52, 52, 70, 83, 93, 93, 105, 110, 114, 114, 118, 121, 121, 126, 126, 138, 161, 172, 177, 347, 347, 349, 349, 394, 394, 396, 396, 407, 407, 866, 866, 885, 887, 888, 947, 969, 982], "ζ = 1/3*": [27, 42, 42, 73, 73, 77, 77, 85, 101, 101, 101, 102, 114, 114, 114, 125, 127, 127, 132, 132, 134, 152, 171, 171, 341, 349, 349, 357, 386, 392, 392, 404, 404, 408, 875, 875, 881, 881, 901, 947, 967, 967], "ζ = 1/2": [30, 35, 46, 64, 65, 67, 67, 87, 88, 100, 107, 108, 111, 114, 120, 121, 121, 128, 128, 130, 145, 155, 169, 175, 339, 348, 350, 357, 378, 398, 399, 399, 404, 410, 866, 872, 880, 887, 904, 948, 966, 971]}, "(0, 0, ζ)": {"ζ = 0": [0, 0, 0, 13, 13, 52, 52, 70, 83, 93, 93, 105, 105, 114, 114, 118, 118, 121, 121, 126, 126, 142, 172, 215, 347, 347, 349, 349, 394, 394, 396, 396, 407, 409, 866, 866, 887, 887, 887, 888, 982, 1025], "ζ = 1/4*": [-29, -29, 23, 23, 51, 61, 61, 71, 81, 81, 83, 104, 104, 115, 118, 118, 122, 122, 127, 127, 136, 148, 166, 206, 346, 346, 349, 349, 389, 389, 401, 401, 406, 407, 865, 865, 887, 888, 888, 888, 983, 1025], "ζ = 1/2": [-39, -39, 41, 41, 53, 53, 72, 79, 80, 80, 82, 101, 101, 108, 118, 118, 125, 125, 131, 131, 144, 152, 174, 185, 346, 346, 348, 348, 387, 387, 404, 404, 404, 405, 865, 865, 887, 888, 889, 889, 984, 1025]}}, "density_of_states": {"bin_width_cm-1": 100, "percent_of_modes": [23, 33, 0, 18, 6, 0, 0, 0, 11, 8, 0], "percent_imaginary": 0.8}, "mean_frequency_cm-1": null, "zero_point_energy_meV_per_atom": null, "vibrational_entropy_J_per_K_mol_atoms": null, "isochoric_heat_capacity_J_per_K_mol_atoms": null}, "ground_state": {"method": "r²SCAN", "program": "our DFT code", "energy_above_hull_meV_per_atom": 0, "magnetic_order": "none"}, "notes_on_the_results": {"notes": ["There are imaginary modes at 2 of the 4 wavevectors that were calculated. The lowest calculated mode is 39i cm⁻¹ at A. It has 59% of its kinetic energy on O and 37% on K. K moves furthest. So the crystal would distort at 0 K, unless zero-point motion prevents it. Heat can make such a structure stable, which harmonic phonons can't show.", "The sums over the modes don't count as values, since they need every mode to be real. With every imaginary mode, which is 0.8% of all, taken as a real one of the same size, the sums over the zone give a mean frequency of 322 cm⁻¹, a zero-point energy of 59.9 meV per atom, and at 298 K an entropy of 29.4 and a heat capacity of 19.6 J/(K·mol of atoms). The lowest gap in the spectrum runs from 215 to 339 cm⁻¹."]}, "run_times": {"this_property": ["Our DFT code, r²SCAN single point (14 atoms, 144 k-points): 12 s on 4 vCPUs (Intel Xeon).", "Our DFT code, r²SCAN single point, 48 runs: from 12 s (14 atoms, 144 k-points) to 51 s (28 atoms, 72 k-points) on 16 vCPUs (Intel Xeon), summing to 24 min.", "Our DFT code, r²SCAN DFPT permittivity and Born charges with their ground state (14 atoms, 100 k-points, further k-points of its own for the field's response): 11 s on 16 vCPUs (Intel Xeon).", "phonopy, phonon spectrum and thermal properties from given force constants (14 atoms): 2 s on 4 vCPUs (AMD EPYC).", "phonopy, phonon density of states from given force constants (14 atoms): 2 s on 4 vCPUs (AMD EPYC).", "phonopy, phonon dispersion from given force constants (14 atoms): 1 s on 4 vCPUs (AMD EPYC).", "Together these used 6.4 vCPU-hours."]}}